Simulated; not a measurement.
{"material": "amorphous MgAl₂O₄", "defect": "Ge in place of Al", "method": "These results are calculated by density functional theory, in the hybrid HSE06 unless a key names another functional. The film is modelled by 6 periodic cells, with no surface, which were chosen from 8 for a low energy and a wide gap. First the learned potential PET-MAD-S 1.6 quenched them from the melt at about 60 K/ps, with springs to keep hot anions from pairing. r²SCAN then aged each by keeping whichever of over 100 local disturbances lowered it, and r²SCAN+rVV10 relaxed it to zero stress. Plain r²SCAN then relaxed its atoms once more. Each site is a random Al atom of a cell. The film only relaxes about the defect, and isn't melted or annealed with it, so an impurity that was there during growth may be bonded otherwise. Our plane-wave PAW DFT code relaxed each charge at fixed volume and spin, first in r²SCAN (500 eV) from distorted starts and from the neighbouring charges' structures, and then in HSE06 (450 eV) from the best of those, at the k-point (¼, ¼, ¼), with Γ too for the band edges. Spin–orbit coupling and zero-point motion are left out. Charged cells have Kumagai and Oba's correction, and vertical levels that of Gake et al., both in our own code, with the film's dielectric constants from perturbation theory in r²SCAN, at Γ in one to three of its cells.", "known_error": "In our tests, mostly on vacancies, H and main-group guests in oxides and nitrides, a site's thermodynamic level in HSE06 moved by 0.05 eV in VASP at the same structures (root mean square), by 0.2 in a cell four times as large, and by 0.2 with 60% more starts, which moved a mean of six sites by 0.1. Most hardly moved, and a few by 1 eV or more. Those starts moved HSE06's vertical levels by 0.4 eV, and formation energies in both HSE06 and r²SCAN by 0.2, apart from two sites in Si₃N₄. Where we compared them, HSE06's gaps of such cells lay from about 1.5 eV under measured ones (SiO₂ and AlN) to about 1 over (Nb₂O₅), so whether a level near an edge is in a real film's gap isn't settled.", "check_against_measurements": "In HSE06, eleven vertical levels in amorphous oxides were 0.9 eV from measured absorption, photoemission and detrapping energies (root mean square), which misses our bar of 0.6, though an absorption also has the attraction that these leave out. The error in a change was 1.2 eV, against 2.1 for predicting none. HSE06's thermodynamic levels in two silicate glasses failed against redox potentials in melts: under 80% of pairs were in order, and changes were worse than predicting none. A melt compensates each charge and these cells don't, and the errors follow the defect's charge, by about 1 eV for each unit.", "definitions": "A level is the Fermi level at which two relaxed charges are equal in energy, whatever barrier lies between them. A vertical level keeps the atoms of its first charge, and has no attraction between electron and hole. Each method's edges are its own highest filled and lowest empty levels of the same cell with nothing added. They can be tail states, and they and the film's own traps can lie on the miscoordinated atoms that a fast quench leaves. U is the level at which a charge gains an electron less that at which it loses one. It is given only at sites where every carrier is on or beside the defect, and the spin on the Ge changes in both steps with no bond between anions made or broken, so its mean needn't be the difference of the mean levels. A carrier counts as spread if under about half of it lies in a sphere of 15 atoms' volume. So small a cell can't hold a shallow, hydrogen-like state. A state with no unpaired electron is spin-restricted. Each method has its own state of each charge, which is the lowest that it found, except that one with a spread carrier has to be 0.7 eV lower to count, and one with a carrier trapped elsewhere 0.5 eV. Charges that weren't tried can be lower, as the film itself can trap further carriers. A bond is any contact within 0.45 Å of the covalent radii's sum that no third atom bridges at over 80°. Formation energies have the Fermi level at the method's own valence edge, and exchange atoms with Ge and fcc Al. They leave out what the glass itself gained, where undoing the defect shows a gain. If the Ge held all the change, its formal valence would be the charge plus 3.", "charges_tried": ["+1", "0", "−1"], "sites": 6, "levels": [{"charges": "+1/0", "above_valence_edge_in_hse06_ev": {"mean": 4.06, "standard_deviation": 0.4, "sites": 6}, "below_conduction_edge_in_hse06_ev": {"mean": 1.11, "standard_deviation": 0.35, "sites": 6}, "above_valence_edge_by_site_in_hse06_ev": [4.49, 4.02, 4.32, 3.35, 4.23, 3.98], "above_valence_edge_in_r2scan_ev": {"mean": 3.09, "standard_deviation": 0.43, "sites": 6}}, {"charges": "0/−1", "above_valence_edge_in_hse06_ev": {"mean": 3.11, "standard_deviation": 0.33, "sites": 6}, "below_conduction_edge_in_hse06_ev": {"mean": 2.07, "standard_deviation": 0.35, "sites": 6}, "above_valence_edge_by_site_in_hse06_ev": [3.47, 2.9, 3.28, 2.62, 2.98, 3.4], "above_valence_edge_in_r2scan_ev": {"mean": 2.28, "standard_deviation": 0.32, "sites": 6}}, {"charges": "+1/−1", "above_valence_edge_in_hse06_ev": {"mean": 3.59, "standard_deviation": 0.34, "sites": 6}, "below_conduction_edge_in_hse06_ev": {"mean": 1.59, "standard_deviation": 0.32, "sites": 6}, "above_valence_edge_by_site_in_hse06_ev": [3.98, 3.46, 3.8, 2.98, 3.6, 3.69], "above_valence_edge_in_r2scan_ev": {"mean": 2.69, "standard_deviation": 0.36, "sites": 6}}], "vertical_levels": [{"from_charge": "0", "to_charge": "+1", "above_valence_edge_in_hse06_ev": {"mean": 1.52, "standard_deviation": 0.54, "sites": 6}, "below_conduction_edge_in_hse06_ev": {"mean": 3.65, "standard_deviation": 0.55, "sites": 6}, "above_valence_edge_by_site_in_hse06_ev": [2.04, 0.98, 2.03, 0.76, 1.55, 1.75]}, {"from_charge": "0", "to_charge": "−1", "above_valence_edge_in_hse06_ev": {"mean": 5.07, "standard_deviation": 0.42, "sites": 6}, "below_conduction_edge_in_hse06_ev": {"mean": 0.11, "standard_deviation": 0.43, "sites": 6}, "above_valence_edge_by_site_in_hse06_ev": [5.59, 4.63, 5.41, 4.53, 5.02, 5.22], "notes_on_hse06": ["At 3 of the 6 sites it lies within the conduction band."]}, {"from_charge": "−1", "to_charge": "0", "above_valence_edge_in_hse06_ev": {"mean": 1.11, "standard_deviation": 0.33, "sites": 6}, "below_conduction_edge_in_hse06_ev": {"mean": 4.07, "standard_deviation": 0.3, "sites": 6}, "above_valence_edge_by_site_in_hse06_ev": [1.47, 1.31, 1.1, 1.01, 0.52, 1.24]}], "u_by_charge_in_hse06_ev": {"0": {"mean": -0.96, "standard_deviation": 0.25, "sites": 6}}, "states_in_hse06": [{"charge": "+1", "sites_where_it_is_the_lowest_of_the_charges_tried_somewhere_in_the_gap": 6, "sites_by_unpaired_electrons": {"0": 6}, "bonds_of_the_added_Ge": {"O": {"mean_number": 4.5, "mean_length_angstrom": 1.81}}, "formation_energy_in_r2scan_ev": {"mean": 2.38, "standard_deviation": 0.2, "sites": 6}}, {"charge": "0", "sites_by_where_its_carriers_lie": {"on or beside the defect": 6}, "sites_where_it_is_the_lowest_of_the_charges_tried_somewhere_in_the_gap": 0, "sites_by_unpaired_electrons": {"1": 6}, "sites_by_element_with_most_spin": {"Ge": 6}, "spin_on_the_added_Ge_where_the_state_has_unpaired_electrons": {"mean": 0.42, "standard_deviation": 0.04, "sites": 6}, "bonds_of_the_added_Ge": {"O": {"mean_number": 4.2, "mean_length_angstrom": 1.92}, "Mg": {"mean_number": 0.2, "mean_length_angstrom": 2.89}}, "formation_energy_in_r2scan_ev": {"mean": 5.47, "standard_deviation": 0.31, "sites": 6}}, {"charge": "−1", "sites_by_where_its_carriers_lie": {"on or beside the defect": 6}, "sites_where_it_is_the_lowest_of_the_charges_tried_somewhere_in_the_gap": 6, "sites_by_unpaired_electrons": {"0": 6}, "bonds_of_the_added_Ge": {"O": {"mean_number": 3.0, "mean_length_angstrom": 1.9}, "Al": {"mean_number": 0.3, "mean_length_angstrom": 2.52}, "Mg": {"mean_number": 0.2, "mean_length_angstrom": 2.76}}, "formation_energy_in_r2scan_ev": {"mean": 7.75, "standard_deviation": 0.59, "sites": 6}}], "film": {"cells": 6, "atoms_in_a_cell": {"Al": 30, "Mg": 15, "O": 60}, "atoms_of_all_its_cells_by_number_of_bonds_in_r2scan": {"Al": {"4": 115, "5": 57, "6": 8}, "Mg": {"4": 20, "5": 57, "6": 13}, "O": {"2": 4, "3": 202, "4": 148, "5": 6}}, "density_in_r2scan_rvv10_g_per_cm3": 3.08, "static_dielectric_constant_in_r2scan": 8.49, "electronic_dielectric_constant_in_r2scan": 2.8, "gap_in_hse06_ev": 5.17, "gap_in_r2scan_ev": 4.1, "cells_found_to_trap_one_hole_stably_with_nothing_added_in_hse06": "6 of 6", "level_of_that_hole_above_valence_edge_in_hse06_ev": {"mean": 0.69, "standard_deviation": 0.19, "sites": 6}, "cells_found_to_trap_one_electron_stably_with_nothing_added_in_hse06": "1 of 6"}, "run_times": ["a batch of r²SCAN relaxations in our DFT code, 71 runs (105 atoms): 10 to 486 s each on 16 vCPUs (AMD EPYC).", "a batch of r²SCAN single points in our DFT code, 6 runs (105 atoms): 8 to 11 s each on 16 vCPUs (AMD EPYC).", "a batch of HSE06 relaxations in our DFT code, 31 runs (105 atoms): 46 to 320 s each on 16 vCPUs (AMD EPYC).", "a batch of HSE06 single points in our DFT code, 12 runs (105 atoms): 19 to 278 s each on 16 vCPUs (AMD EPYC)."]}